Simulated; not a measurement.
{"formula": "CuCoIrS4", "space_group": "Imma", "property": "plasma frequency and Fermi velocity", "method": {"name": "r²SCAN", "program": "The DFT code and BoltzTraP2 26.3.1", "known_error": "In our tests on 28 metals, its plasma frequencies missed the measured ones by 13% in the median and were mostly too high, most of all in the magnets Fe and FeSn, at 1.7 and 2.6 times the measured."}, "notes": ["BoltzTraP2 interpolated the bands from 428 irreducible k-points. The sums over the Fermi surface are at 300 K, without spin–orbit coupling. The plasma frequency is Drude's, unscreened. All electrons are taken to have one mean free path λ, which isn't calculated. Correlations that make electrons heavier are left out."], "values": {"plasma_frequency_eV": 1.77, "rms_fermi_velocity_1e5_m_per_s": 1.77, "resistivity_times_mean_free_path_1e-16_ohm_m2": 30.3, "lowest_plasma_frequency_eV": 1.42, "highest_plasma_frequency_eV": 2.04, "resistivity_times_mean_free_path_along_best_axis_1e-16_ohm_m2": 23.7, "resistivity_times_mean_free_path_along_worst_axis_1e-16_ohm_m2": 45.8}, "structure": {"cell": {"a": 6.693, "b": 6.966, "c": 9.644}, "sites": [["Cu", "4e", 0, 0.25, 0.6294], ["Co", "4c", 0.25, 0.25, 0.25], ["Ir", "4a", 0, 0, 0], ["S", "8h", 0, 0.0264, 0.2438], ["S", "8i", 0.2343, 0.25, 0.0146]], "relaxed_in": "r²SCAN", "starting_structure": "a calculated one from the Alexandria database"}, "ground_state": {"method": "r²SCAN", "program": "dft", "energy_above_hull_meV_per_atom": 6, "magnetic_order": "none"}, "notes_on_the_results": {"notes": ["The plasma frequency is 2.04 eV along b, 1.79 along c and 1.42 along a, with a root mean square of 1.77. On their own k-mesh, these sums have 0.61 states per eV and atom at the Fermi level.", "The resistivity times λ is 23.7 × 10⁻¹⁶ Ω m² along b, 28.6 along c and 45.8 along a, with a harmonic mean of 30.3."]}, "run_times": {"this_property": ["r²SCAN single point with band energies, 5 runs (14 atoms, 192 k-points): from 11 s (bands at 64 k-points) to 23 s (bands at 428 k-points) on 16 vCPUs (AMD EPYC), summing to 93 s.", "BoltzTraP2, band interpolation and Boltzmann transport, 3 runs (14 atoms, 6 bands): from 2 s (64 irreducible k-points) to 4 s (428 irreducible k-points) on 4 vCPUs (AMD EPYC), summing to 9 s.", "Together these used 25 vCPU-minutes."]}}